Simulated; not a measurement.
{"material": "GaN with Zn on 16.7% of the cation sites and Zr on 16.7% of the cation sites, as a (0001) film at +2% biaxial strain", "wanted": "its permittivity, stiffness and piezoelectric constants", "series": ["GaN with 8 X on cation sites and 8 Zr on cation sites, in a cell of 48 formula units, as a film at +2% strain: the element X changes", "GaN with 8 Zn on cation sites and 8 X on cation sites, in a cell of 48 formula units, as a film at +2% strain: the element X changes", "GaN with n Zn on cation sites and n Zr on cation sites, in a cell of 48 formula units, as a film at +2% strain: the number n changes", "GaN with 8 Zn on cation sites and 8 Zr on cation sites, in a cell of 48 formula units, as a film: the strain changes"], "method": "Plane-wave PAW DFT in our DFT code, at 0 K, in a neutral periodic cell of 48 formula units, Ga32Zn8Zr8N48, with a smooth cutoff centred at 570 eV (510 in HSE06). Structures were searched with the learned potential PET-MAD, and relaxed on the forces of r²SCAN+rVV10. The cations are in one fixed quasi-random arrangement. The film is a bulk cell with no surfaces, whose plane is held at this strain from the same composition's stress-free wurtzite phase (positive is tensile). Its height is free. Values in r²SCAN, PBEsol and LDA are each relaxed again in that functional, on its own lattice. Gaps are between the last filled and the first empty level on four k-points that include Γ, after a search for lower electronic states, and HSE06's are on the r²SCAN+rVV10 structures. Optical permittivities and Born charges are by perturbation theory, on k-points that our DFT code refines. The ions' harmonic response, the stiffness and the Berry phases are by finite differences on a shifted 2×2×2 k-mesh.", "definitions": "Permittivities are relative and at fixed strain, stiffnesses are at fixed field, and piezoelectric constants are the proper ones. All are those of one domain, with no part from moving walls, hopping defects or a change of phase. Axis 3 is c, from a cation to the anion that it bonds along c, and the tensors are averaged about it. d33f = e33/C33 and e31f = e31 − e33·C13/C33 are a clamped film's, kt² = e33²/(e33² + ε₀·ε33·C33), and the sound speed is the longitudinal one at open circuit. Stiffnesses are the slopes of the stress in the strained state, and C13 is that of σ3. The effective polar frequency is that at which one vibration with all the Born charges' strength would give the ions' part of the permittivity. The shifts are means along axis 3, for a field or a strain along it, and linearity is tested only there. Coordinations are Hoppe's effective ones.", "known_errors": ["Mean errors of r²SCAN+rVV10 against measurements at room temperature, with marks that were set beforehand: undoped wurtzites' stiffness, 5% on 15 values (mark 10%); undoped wurtzites' piezoelectric constants, 17% on 6 values (mark 20%); undoped wurtzites' static permittivity, 8% on 5 values (mark 15%); d33 in wurtzite alloys other than AlScN, 57% on 4 values (mark 30%), which misses; their gain in d33, 37% on 6 changes with doping (mark 50%); wurtzites' optical permittivity, 12% on 11 values (mark 10%) and 37% on 5 changes with doping (mark 50%), which misses.", "For GaN alone, the sizes were off by these amounts: static permittivity +0 to +1% (2 values); stiffness −2 to +5% (5 values); optical permittivity +1% (1 value).", "Most alloys' measured values are films' or resonators', and laboratories differ by up to about half, so that error may not all be the method's. Strained films, GaN's piezoelectric constants and hosts other than AlN, GaN and ZnO weren't checked against measurements.", "Against denser k-meshes, in three alloys, the semilocal permittivities, stiffnesses and e33 moved by 0.2% at most, and the shears' e by under 2%.", "In 8 polar cells VASP, along our DFT code's patterns of shifts, differed on average by 12.6% in the ions' part of ε33, 1.2% in e33 and 0.3% in C33.", "In 12 nitride alloys, the standard deviation between two or three quasi-random arrangements was 0 to 8% in e33, 1 to 12% in d33f and 0 to 5% in ε33."], "phases": {"wurtzite": {"static_permittivity_33": {"r²SCAN+rVV10": 16.46, "r²SCAN": 16.53, "PBEsol": 17.99, "LDA": 17.49}, "static_permittivity_11": {"r²SCAN+rVV10": 11.87, "r²SCAN": 11.98, "PBEsol": 12.58, "LDA": 12.15}, "optical_permittivity_33": {"r²SCAN+rVV10": 6.3, "r²SCAN": 6.27, "PBEsol": 6.98, "LDA": 6.8}, "optical_permittivity_11": {"r²SCAN+rVV10": 6.21, "r²SCAN": 6.19, "PBEsol": 6.82, "LDA": 6.68}, "e33_C_per_m2": {"r²SCAN+rVV10": 2.26, "r²SCAN": 2.16, "PBEsol": 2.33, "LDA": 2.44}, "e31_C_per_m2": {"r²SCAN+rVV10": -0.34, "r²SCAN": -0.29, "PBEsol": -0.34, "LDA": -0.41}, "e15_C_per_m2": {"r²SCAN+rVV10": -0.18, "r²SCAN": -0.15, "PBEsol": -0.17, "LDA": -0.2}, "d33f_pm_per_V": {"r²SCAN+rVV10": 9.61, "r²SCAN": 9.24, "PBEsol": 10.67, "LDA": 10.41}, "e31f_C_per_m2": {"r²SCAN+rVV10": -1.37, "r²SCAN": -1.23, "PBEsol": -1.43, "LDA": -1.56}, "thickness_coupling_kt2_percent": {"r²SCAN+rVV10": 12.9, "r²SCAN": 12.0, "PBEsol": 13.5, "LDA": 14.1}, "C33_GPa": {"r²SCAN+rVV10": 235, "r²SCAN": 233, "PBEsol": 219, "LDA": 234}, "C11_GPa": {"r²SCAN+rVV10": 271, "r²SCAN": 268, "PBEsol": 259, "LDA": 276}, "C12_GPa": {"r²SCAN+rVV10": 118, "r²SCAN": 113, "PBEsol": 112, "LDA": 122}, "C13_GPa": {"r²SCAN+rVV10": 107, "r²SCAN": 103, "PBEsol": 102, "LDA": 111}, "C44_GPa": {"r²SCAN+rVV10": 82, "r²SCAN": 83, "PBEsol": 77, "LDA": 81}, "sound_speed_along_c_km_per_s": {"r²SCAN+rVV10": 6.8, "r²SCAN": 6.76, "PBEsol": 6.58, "LDA": 6.74}, "gap_eV": {"r²SCAN+rVV10": 1.69, "r²SCAN": 1.7, "PBEsol": 1.29, "LDA": 1.44, "HSE06": 2.54}, "lattice_constants_A": {"r²SCAN+rVV10": [3.332, 5.122], "r²SCAN": [3.339, 5.139], "PBEsol": [3.333, 5.124], "LDA": [3.303, 5.073]}, "what_explains_them_in_r²SCAN+rVV10": {"c_over_a": 1.537, "mean_u": 0.3907, "least_and_most_buckling_of_a_column_A": [0.37, 0.64], "volume_per_cation_site_A3": 24.62, "density_g_per_cm3": 5.839, "by_element": {"Ga": {"coordination": 3.9, "bond_A": 1.968, "bader_charge_e": 1.65, "born_charge_11_33_e": [2.75, 2.85], "shift_against_N_pm_per_MV_per_cm": 0.33, "shift_against_N_pm_per_percent_of_strain": 1.08}, "Zn": {"coordination": 3.9, "bond_A": 2.054, "bader_charge_e": 1.1, "born_charge_11_33_e": [1.96, 2.05], "shift_against_N_pm_per_MV_per_cm": 0.43, "shift_against_N_pm_per_percent_of_strain": 1.22}, "Zr": {"coordination": 4.0, "bond_A": 2.082, "bader_charge_e": 2.31, "born_charge_11_33_e": [3.88, 4.54], "shift_against_N_pm_per_MV_per_cm": 0.77, "shift_against_N_pm_per_percent_of_strain": 3.02}, "N": {"coordination": 3.9, "bond_A": 1.999, "bader_charge_e": -1.67, "born_charge_11_33_e": [-2.81, -3.0]}}, "mean_stress_in_the_plane_GPa": 6.2, "effective_polar_frequency_11_33_per_cm": [493, 392], "ions'_part_of_the_permittivity_33": {"linear": 10.16, "between fields of ±1 MV/cm": 10.17}, "with_the_ions_clamped": {"e33_C_per_m2": -0.82, "C33_GPa": 373}, "ions'_part_of_e33_C_per_m2": {"linear": 3.08, "between strains of ±0.5%": 3.08}}}}, "changes": {"from": "GaN with Zn on 16.7% of the cation sites and Zr on 16.7% of the cation sites, as a (0001) film at 0% biaxial strain", "the wurtzite phase's static permittivity along c": {"r²SCAN+rVV10": 1.52, "r²SCAN": 1.58, "PBEsol": 1.93, "LDA": 1.71, "methods_agree_on_the_sign": "yes"}, "the wurtzite phase's e33, in C/m²": {"r²SCAN+rVV10": 0.48, "r²SCAN": 0.5, "PBEsol": 0.51, "LDA": 0.48, "methods_agree_on_the_sign": "yes"}, "the wurtzite phase's d33 with its plane clamped, in pm/V": {"r²SCAN+rVV10": 2.99, "r²SCAN": 3.0, "PBEsol": 3.43, "LDA": 3.14, "methods_agree_on_the_sign": "yes"}, "the wurtzite phase's thickness coupling kt², in %": {"r²SCAN+rVV10": 4.7, "r²SCAN": 4.7, "PBEsol": 5.0, "LDA": 4.9, "methods_agree_on_the_sign": "yes"}, "the wurtzite phase's C33, in GPa": {"r²SCAN+rVV10": -34, "r²SCAN": -34, "PBEsol": -32, "LDA": -35, "methods_agree_on_the_sign": "yes"}}, "r²SCAN+rVV10_structure_of_the_wurtzite_phase": {"cell_A": [[9.996, 0.0, 0.0], [0.0, 11.542, 0.0], [0.0, 0.0, 10.245]], "fractional_positions": {"Ga": "0.9926 0.0069 0.9998; 0.1664 0.2415 0.0030; 0.0033 0.1622 0.2521; 0.9944 0.0048 0.5031; 0.1640 0.2461 0.5042; 0.9997 0.1699 0.7510; 0.1714 0.4091 0.7491; 0.9991 0.6737 0.2552; 0.1643 0.9285 0.2507; 0.9974 0.4963 0.5125; 0.9882 0.6679 0.7477; 0.1667 0.9361 0.7523; 0.3301 0.1651 0.2546; 0.5024 0.4025 0.2524; 0.5030 0.2428 0.5111; 0.3374 0.4936 0.0037; 0.5065 0.7561 0.9916; 0.5006 0.9283 0.2551; 0.5094 0.7582 0.5072; 0.4974 0.9173 0.7522; 0.8310 0.2388 0.9978; 0.6650 0.1579 0.2538; 0.6673 0.9976 0.5026; 0.8321 0.2440 0.5050; 0.6692 0.1605 0.7474; 0.8254 0.4116 0.7497; 0.6591 0.5008 0.9933; 0.8343 0.9246 0.2532; 0.6704 0.4995 0.5092; 0.8308 0.7549 0.5040; 0.6682 0.6683 0.7547; 0.8331 0.9212 0.7549", "Zn": "0.1660 0.4067 0.2525; 0.3379 0.0003 0.0024; 0.3387 0.0069 0.5013; 0.3314 0.1608 0.7464; 0.5024 0.4150 0.7466; 0.3434 0.6631 0.7558; 0.6674 0.9925 0.9999; 0.8285 0.7615 0.9993", "Zr": "0.0001 0.4963 0.9856; 0.1607 0.7619 0.9730; 0.1685 0.7590 0.5129; 0.4988 0.2449 0.9824; 0.3328 0.6695 0.2249; 0.3348 0.4945 0.4941; 0.8364 0.4095 0.2482; 0.6722 0.6709 0.2403", "N": "0.9982 0.0026 0.1924; 0.1633 0.2418 0.1926; 0.9968 0.1673 0.4424; 0.1544 0.4143 0.4505; 0.9973 0.0060 0.6920; 0.1583 0.2509 0.6918; 0.9983 0.1716 0.9421; 0.1783 0.4101 0.9432; 0.9985 0.5111 0.1891; 0.1552 0.7594 0.1891; 0.9967 0.6633 0.4500; 0.1532 0.9217 0.4413; 0.9969 0.4982 0.7069; 0.1588 0.7555 0.7174; 0.9904 0.6659 0.9378; 0.1573 0.9338 0.9418; 0.3327 0.0011 0.2036; 0.5025 0.2431 0.1929; 0.3335 0.1794 0.4434; 0.5158 0.4096 0.4436; 0.3339 0.9912 0.6931; 0.5085 0.2447 0.6994; 0.3240 0.1667 0.9460; 0.4984 0.4232 0.9476; 0.3421 0.4906 0.2025; 0.5044 0.7636 0.1898; 0.3406 0.6736 0.4358; 0.5089 0.9143 0.4429; 0.3255 0.4982 0.6907; 0.5076 0.7496 0.6945; 0.3378 0.6629 0.9736; 0.4987 0.9111 0.9391; 0.6679 0.9991 0.1997; 0.8331 0.2378 0.1916; 0.6685 0.1643 0.4450; 0.8346 0.4152 0.4503; 0.6680 0.9975 0.6917; 0.8329 0.2495 0.6936; 0.6759 0.1620 0.9371; 0.8206 0.4088 0.9482; 0.6616 0.4925 0.1905; 0.8430 0.7591 0.2021; 0.6697 0.6651 0.4440; 0.8344 0.9175 0.4452; 0.6744 0.5055 0.6960; 0.8310 0.7533 0.6933; 0.6643 0.6638 0.9496; 0.8412 0.9221 0.9400"}}, "run_times": ["one phase's search with PET-MAD, and its r²SCAN+rVV10 relaxations in our DFT code (96 atoms): 166 s on 4 vCPUs (AMD EPYC).", "one phase's search with PET-MAD, and its r²SCAN+rVV10 relaxations in our DFT code (96 atoms): 148 s on 8 vCPUs (AMD EPYC).", "one phase's r²SCAN+rVV10 relaxations in our DFT code as a clamped film, with starts and steps from PET-MAD (96 atoms): 162 s on 8 vCPUs (Intel Xeon).", "r²SCAN+rVV10 relaxations and responses to fields and strains, for 1 phase, in our DFT code (96 atoms): 2,758 s on 16 vCPUs (AMD EPYC).", "the phases relaxed again in r²SCAN, in our DFT code, with steps from PET-MAD (96 atoms): 87 s on 8 vCPUs (Intel Xeon).", "r²SCAN relaxations and responses to fields and strains, for 1 phase, in our DFT code (96 atoms): 3,429 s on 16 vCPUs (Intel Xeon).", "the phases relaxed again in PBEsol, in our DFT code, with steps from PET-MAD (96 atoms): 122 s on 8 vCPUs (Intel Xeon).", "PBEsol relaxations and responses to fields and strains, for 1 phase, in our DFT code (96 atoms): 4,669 s on 16 vCPUs (Intel Xeon).", "the phases relaxed again in LDA, in our DFT code, with steps from PET-MAD (96 atoms): 201 s on 8 vCPUs (Intel Xeon).", "LDA relaxations and responses to fields and strains, for 1 phase, in our DFT code (96 atoms): 2,007 s on 16 vCPUs (AMD EPYC).", "HSE06 single points in our DFT code, with a search for lower electronic states (96 atoms): 14 s on one H100."]}